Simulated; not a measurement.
{"formula": "V4As3", "space_group": "C2/m", "property": "electric field gradients and quadrupole couplings", "method": {"name": "r²SCAN", "program": "dft", "known_error": "In our tests on 74 crystals, none a known magnet or with a U, 83 quadrupole couplings lay typically 10% from the measured ones, but small ones can be far off, and in four salts with nearly degenerate d orbitals Fe's Mössbauer splittings were mostly 1.6 to 3 times too large."}, "notes": ["The gradients are for atoms at rest. Vzz is the tensor's principal value of largest size. A coupling is the size of eQVzz/h, for the isotope's tabulated quadrupole moment Q (Stone, IAEA, INDC(NDS)-0833, 2021). A site's number counts its element's sites in the structure's order.", "The gradients are those of the magnetic state, whose order, uneven filling of the orbitals or slight distortion can give a site a gradient or an asymmetry that the structure's symmetry forbids. Where it makes a site's atoms differ, the largest is given. An NQR line leaves out the hyperfine field of that order, which would split it.", "The remaining notes are on the crystal's structure and ground state.", "r²SCAN can give a metal moments that are too large, or that the real one lacks, and can choose the wrong order.", "r²SCAN's large moments on V made several metals' volumes over 5% too large in our tests."], "caution": "Some of these results are doubtful; see the notes after them.", "values": {"sites": {"V1": {"Vzz_1e21_V_per_m2": 2.1, "asymmetry": 0.53, "isotope": "51V", "quadrupole_coupling_size_MHz": 2.64, "highest_NQR_line_MHz": 0.548}, "V2": {"Vzz_1e21_V_per_m2": 3.12, "asymmetry": 0.71, "isotope": "51V", "quadrupole_coupling_size_MHz": 3.92, "highest_NQR_line_MHz": 0.794}, "V3": {"Vzz_1e21_V_per_m2": -1.98, "asymmetry": 0.78, "isotope": "51V", "quadrupole_coupling_size_MHz": 2.49, "highest_NQR_line_MHz": 0.5}, "V4": {"Vzz_1e21_V_per_m2": 2.74, "asymmetry": 0.48, "isotope": "51V", "quadrupole_coupling_size_MHz": 3.45, "highest_NQR_line_MHz": 0.721}, "V5": {"Vzz_1e21_V_per_m2": 2.62, "asymmetry": 0.9, "isotope": "51V", "quadrupole_coupling_size_MHz": 3.29, "highest_NQR_line_MHz": 0.644}, "As1": {"Vzz_1e21_V_per_m2": -2.36, "asymmetry": 0.97, "Vzz_axis": "at 45° to its shortest bond (to V)", "isotope": "75As", "quadrupole_coupling_size_MHz": 17.7, "highest_NQR_line_MHz": 10.1}, "As2": {"Vzz_1e21_V_per_m2": 2.48, "asymmetry": 0.85, "Vzz_axis": "towards a neighbouring V", "isotope": "75As", "quadrupole_coupling_size_MHz": 18.6, "highest_NQR_line_MHz": 10.4}, "As3": {"Vzz_1e21_V_per_m2": -4.3, "asymmetry": 0.35, "Vzz_axis": "towards a neighbouring V", "isotope": "75As", "quadrupole_coupling_size_MHz": 32.3, "highest_NQR_line_MHz": 16.5}}}, "structure": {"cell": {"a": 13.839, "b": 3.375, "c": 9.47, "beta": 100.52}, "sites": [["V", "2a", 0, 0, 0], ["V", "2c", 0, 0, 0.5], ["V", "4i", 0.2217, 0, 0.1614], ["V", "4i", 0.3457, 0, 0.5575], ["V", "4i", 0.4374, 0, 0.2814], ["As", "4i", 0.0686, 0, 0.2652], ["As", "4i", 0.1834, 0, 0.6527], ["As", "4i", 0.3643, 0, 0.0187]], "relaxed_in": "r²SCAN", "starting_structure": "a measured one from the Crystallography Open Database"}, "ground_state": {"method": "r²SCAN", "program": "dft", "energy_above_hull_meV_per_atom": 0, "magnetic_order": "antiferromagnetic"}, "notes_on_the_results": {"notes": ["By Löwdin's projections, As1's p orbital along the axis of Vzz holds 1.35 electrons, and the two across it 1.29 each on average; As2's p orbital along the axis of Vzz holds 1.32 electrons, and the two across it 1.32 each on average; As3's p orbital along the axis of Vzz holds 1.34 electrons, and the two across it 1.28 each on average. These counts move charge from anions to cations, so they compare only between sites with like neighbours, and to about 0.03 electron. In our tests an imbalance of under 0.2 electron followed the gradient poorly.", "At V1, V2, V3, V4 and V5, a coarser mesh of k-points may change the gradient by up to a quarter, or by 0.04 × 10²¹ V/m² where it is small.", "Where the asymmetry is near 1, Vzz's sign and axis say little."]}, "run_times": {"this_property": ["r²SCAN single point with electric field gradients, 2 runs (28 atoms, spin-polarised): 96 s (120 k-points) and 2.4 min (240 k-points) on 16 vCPUs (AMD EPYC).", "r²SCAN single point (28 atoms, 216 k-points, spin-polarised): 2.7 min on 16 vCPUs (AMD EPYC).", "Together these used 1.8 vCPU-hours."]}}